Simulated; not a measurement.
{"formula": "ZnFe2O4", "space_group": "Fd-3m", "property": "relaxed structure and ground state", "method": {"name": "BLYP", "program": "dft", "in_general": "The crystal is relaxed with density functional theory in a plane-wave PAW code, using BLYP, a GGA functional, with spin. DFT starts from a learned potential's guess (PET-MAD or PET-OMat) where that lies near the starting structure, and from the starting structure too where the guess goes far. A few collinear magnetic orders are tried wherever a moment survives, and the relaxation keeps the starting symmetry unless such an order lowers it. All this is at 0 K, for perfectly ordered crystals, without zero-point energy, spin–orbit coupling, a Hubbard U or long-range dispersion forces."}, "values": {"volume_Å3_per_atom": 11.29, "density_g_per_cm3": 5.07, "formation_energy_eV_per_atom": -1.365, "band_gap_eV": 0.33, "least_direct_gap_eV": 0.33, "magnetic_order": "antiferromagnetic", "net_spin_moment_μB_per_formula_unit": 0.0, "largest_atomic_spin_moment_μB": 3.61}, "structure": {"origin_choice": 2, "cell": {"a": 8.582}, "sites": [["Zn", "8a", 0.125, 0.125, 0.125], ["Fe", "16d", 0.5, 0.5, 0.5], ["O", "32e", 0.261, 0.261, 0.261]], "relaxed_in": "BLYP", "starting_structure": "a measured one from the Crystallography Open Database", "before_relaxation": {"space_group": "Fd-3m", "origin_choice": 2, "cell": {"a": 8.441}, "sites": [["Zn", "8a", 0.125, 0.125, 0.125], ["Fe", "16d", 0.5, 0.5, 0.5], ["O", "32e", 0.2605, 0.2605, 0.2605]]}}, "measured": ["Measured at an unlisted temperature: a = 8.441 Å (Levy et al., Physics and Chemistry of Minerals, 2000; COD 9006893). The relaxed volume is 5.1% larger. In the measured cell, the relaxed fractional coordinates put every atom within 0.01 Å of its measured place."], "notes_on_the_results": {"notes": ["Relaxed ZnFe₂O₄: space group Fd-3m, 14 atoms in the primitive cell, 11.29 Å³ per atom, 5.07 g/cm³", "Neighbours: Zn has 4 O at 2.02 Å [ZnO₄ tetrahedron]. Fe has 6 O at 2.06 Å [FeO₆ octahedron, angles 85 to 95°]. O has 1 Zn at 2.02 Å and 3 Fe at 2.06 Å. The shortest Fe–Fe distance is 3.03 Å, Zn–Fe 3.56 Å and Zn–Zn 3.72 Å.", "Formation energy: −1.365 eV per atom, from hcp Zn (space group P6_3/mmc), ferromagnetic bcc Fe (space group Im-3m) and O₂ molecules.", "Magnetism: antiferromagnetic, with no net moment. Spins are opposed in 2/3 of the Fe–Fe pairs at 3.03 Å. The spins form (210) layers 1.0 Å apart, two up and two down. The moments within atomic spheres, whose radii are about 0.4 of each atom's shortest bond and so grow with it, are Fe ±3.61, O ±0.08 μB.", "This is the lowest state found from 14 collinear starts. On the structure relaxed from parallel spins, rougher runs with fewer k-points give the states these energies in meV per Fe, by the share of Fe–Fe pairs that are opposed: this order (2/3 at 3.04 Å and 1/3 at 5.27 Å), −133; 2/3 at 3.04 Å and 2/3 at 5.27 Å, −118; 1/3 at 3.04 Å and 2/3 at 5.27 Å, −89; half at 3.04 Å and half at 5.27 Å, −88; parallel, 0. With each relaxed and with the full k-points, this state lies 142 meV per Fe below parallel spins. The list leaves out the state without moments, which lies at +400. In the list, the states at −118, −89, −88 and 0 are metals.", "This order strains the crystal by up to 0.6% and shifts atoms by up to 0.02 Å, which is averaged out in the structure above. Before that averaging, Fe has 6 O (2 at 2.04, 2 at 2.05 and 2 at 2.08 Å).", "Band gap (BLYP): 0.33 eV, direct. That is in the zone of the magnetic cell, which is twice as large as the crystal's primitive cell and folds its bands."]}, "run_times": {"this_calculation": ["BLYP single point, 21 runs: from 5 s (14 atoms, 4×4×4 k-mesh, spin-polarised) to 2.5 min (28 atoms, 64 k-points, spin-polarised, light settings) on 4 vCPUs (Intel Xeon), summing to 15 min.", "BLYP relaxation, 3 runs (spin-polarised): from 47 s (14 atoms, 6×6×6 k-mesh, 6 steps) to 1.9 min (28 atoms, 64 k-points, 7 steps) on 16 vCPUs (Intel Xeon), summing to 3.6 min.", "BLYP relaxation (14 atoms, 6×6×6 k-mesh, 6 steps): 48 s on 4 vCPUs (Intel Xeon).", "BLYP single point with band energies, 3 runs (28 atoms, 108 k-points, spin-polarised): from 22 s (bands at 6 k-points) to 93 s (bands at 66 k-points) on 16 vCPUs, summing to 3.3 min.", "Together these used 2.9 vCPU-hours."]}}